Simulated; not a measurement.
{"material": "amorphous SiO₂/largely crystalline HfO₂ with an oxide layer of 75% Al and 25% Y", "family": "dipole layers between amorphous silica and largely crystalline hafnia", "design": {"dopant": "Al", "codopant": "Y", "share": 25}, "added_cations_1e14_per_cm2": {"Al": 5.44, "Y": 1.81}, "method": "Learned potentials made this structure. NEP89 quenched the two films, and PET-MAD relaxed them, and then, with every mass set to 25 u, melted the middle of the stack at 5000 K, held it at 3200 K for 4.5 ps, cooled it to 1400 K in 9 ps and then to 100 K, and relaxed it. r²SCAN at 500 eV (PAW, Γ point, dipole correction) then relaxed it for up to 12 steps, towards 0.12 eV/Å. Atoms tagged 0 stayed where the potentials put them, and those tagged 2 moved as one body. The undoped stacks' and crystalline oxides' values were calculated beforehand in the DFT code, with the same PAW files. A threshold shift is the vacuum step of a blank, which is the same stack with a layer of HfO₂, less this stack's.", "check_against_measurements": "This method missed its check: for six elements, differences between mean shifts were 0.32 V off, where 0.25 was allowed and predicting no change gives 0.44. That supports a large change's direction, and not its size. The other quantities are unchecked. Measured with Al alone, in other stacks: +40 mV for each 10¹⁴/cm² (Suarez-Segovia et al., IEEE Electron Device Letters), and +0.12 V for 0.56 nm of its oxide (Zheng et al., IEEE Transactions on Electron Devices, 2022). Measured with Y alone, in other stacks: −0.14 V for 0.1 nm of its oxide, and −0.22 V for 0.7 nm (Zheng et al., IEEE Transactions on Electron Devices, 2022).", "limits": "There is no silicon channel, gate metal or fixed charge, and the layer was put at the interface by hand. The potentials have no explicit long-range electrostatics. PET-MAD's energies favour large dipoles more than r²SCAN's do, so it probably exaggerates differences between layers. The slab's free faces can set its gap. The melt's height is fixed by an assumed volume for each oxide, which the added thickness mostly repeats.", "note": "This is one small glass. Its step scatters from glass to glass by 0.6 to 1.2 V, depending on the layer, so only the mean of many is a prediction. A state's shares are as the DFT code divides it among the atoms, and another division would give other shares.", "zero_of_the_shifts": "The blank only adds HfO₂ to HfO₂, which should shift nothing, yet its vacuum step lies 0.26 ± 0.05 V from that of the stack with no layer, for an unknown cause. So the zero of these shifts is unsure by about that much, and those from the blank were mostly more negative than the measured ones. This layer's mean shift is negative from the blank and positive from the stack with no layer, so the calculation doesn't show which way it moves a threshold.", "threshold_shift_of_all_cells_V": {"mean": -0.074, "standard_error": 0.081, "cells": 128, "mean_from_the_stack_with_no_layer": 0.19}, "r2SCAN": {"vacuum_step_hafnia_less_silica_eV": -1.556, "slab_gap_eV": 4.33, "highest_filled_state_shares": {"O": 0.95, "Si": 0.03, "Hf": 0.0, "Al": 0.0, "Y": 0.01}, "lowest_empty_state_shares": {"O": 0.41, "Si": 0.0, "Hf": 0.59, "Al": 0.0, "Y": 0.0}, "threshold_shift_V": 0.581, "largest_force_left_eV_per_angstrom": 0.055, "dopants": {"Al": {"effective_coordination_number": 4.1, "oxygen_bond_angstrom": 1.774, "share_of_its_oxygens_on_Si": 0.26, "share_of_its_oxygens_on_Hf": 0.53}, "Y": {"effective_coordination_number": 5.16, "oxygen_bond_angstrom": 2.268, "share_of_its_oxygens_on_Si": 0.64, "share_of_its_oxygens_on_Hf": 0.36}}, "Si_O_Si_bridges": 43, "oxygens_on_one_Si": 10, "O_O_bonds": 0}, "structure_from_the_learned_potentials": {"cell_angstrom": [10.5, 10.5, 29.0], "elements": "O O O O O O Si O Si Si Si O O O O O Si Si Si O O O O O O Si Si Si O O O Si O O O O Si O O O O Si O O O O Si Si O O Si Si O O Si O O O O O Si Si Si Si O O O Si O O O Si O O Hf O O Hf O Hf O O O Hf O Hf O O O O Hf O Hf Hf Hf Hf O O O O O O Hf O O O Hf O Hf O O O O Hf O O Hf Hf O O O Hf O O Hf O Hf O O O Hf Hf O O O Hf Hf O O O O Hf O O Al Al Y O O O Al O O O O Al O O Y O Al O Al O", "tags": "10111001101101000101001001100010000101111001000010001111001111100101010121112212222122111221211121121122211112112222121221122112211122122111222111111111111111111111", "positions_angstrom": [[8.103, 2.513, 10.147], [5.072, 6.774, 6.576], [5.731, 6.054, 10.043], [7.879, 4.63, 11.703], [1.44, 8.273, 11.963], [7.881, 7.636, 6.239], [1.552, 8.604, 6.581], [6.289, 8.553, 10.949], [4.162, 5.742, 9.845], [4.148, 9.952, 6.414], [8.415, 8.096, 15.654], [3.449, 7.018, 10.577], [2.979, 3.093, 6.483], [3.66, 2.24, 12.234], [3.766, 5.393, 8.306], [9.77, 1.144, 8.671], [4.413, 2.364, 6.715], [6.888, 10.009, 11.365], [8.202, 1.289, 9.074], [3.629, 4.403, 10.609], [1.189, 4.68, 8.065], [5.832, 3.13, 6.407], [2.675, 10.489, 12.338], [2.469, 7.542, 7.446], [9.342, 5.638, 5.518], [1.962, 6.93, 11.244], [4.08, 0.67, 11.831], [9.357, 4.074, 5.964], [6.7, 7.83, 8.43], [0.802, 9.751, 7.445], [1.086, 6.626, 9.943], [0.252, 5.694, 8.926], [4.373, 0.968, 5.866], [9.897, 6.681, 7.926], [2.63, 5.498, 5.983], [8.207, 6.898, 10.439], [3.447, 0.871, 8.868], [0.278, 0.134, 12.786], [0.806, 10.074, 10.191], [5.792, 3.182, 11.116], [9.919, 6.119, 12.37], [7.42, 2.819, 6.687], [1.883, 1.278, 8.685], [4.391, 4.571, 13.094], [0.444, 3.66, 5.876], [4.423, 2.023, 8.303], [1.805, 4.212, 6.608], [0.62, 0.262, 8.684], [8.063, 10.063, 12.417], [3.784, 10.035, 8.006], [9.432, 7.019, 6.385], [6.34, 7.835, 6.853], [5.575, 0.231, 12.147], [9.787, 4.897, 9.939], [6.74, 7.343, 9.974], [2.125, 5.882, 12.502], [8.34, 2.939, 5.278], [7.462, 1.465, 7.62], [4.052, 8.371, 16.92], [3.939, 0.468, 10.284], [4.431, 3.64, 11.776], [8.995, 5.661, 11.165], [3.324, 5.678, 13.637], [3.541, 6.37, 7.031], [8.438, 3.956, 7.362], [7.422, 0.104, 9.902], [2.795, 9.296, 5.709], [7.382, 3.126, 11.475], [5.598, 9.187, 6.289], [8.485, 6.503, 15.203], [0.24, 7.899, 5.842], [1.244, 9.839, 11.739], [7.767, 3.048, 21.703], [3.376, 5.999, 17.87], [2.306, 6.513, 19.552], [9.102, 1.372, 14.715], [7.766, 10.049, 21.704], [3.928, 1.294, 22.201], [8.984, 4.849, 20.077], [1.263, 6.543, 23.296], [7.81, 1.296, 23.661], [10.295, 6.545, 21.902], [10.294, 3.045, 21.904], [7.762, 3.211, 19.597], [2.557, 4.794, 23.672], [1.263, 3.043, 23.296], [4.547, 0.46, 17.377], [1.995, 10.088, 17.659], [3.653, 1.25, 20.113], [7.81, 4.796, 23.659], [6.517, 3.043, 23.29], [3.78, 8.27, 20.029], [9.18, 4.794, 22.188], [2.571, 3.025, 19.675], [4.951, 4.605, 18.193], [8.168, 9.945, 19.433], [0.117, 1.294, 23.716], [0.663, 6.639, 18.267], [1.318, 8.496, 19.57], [5.371, 1.293, 23.722], [3.476, 3.076, 17.816], [9.263, 2.933, 18.234], [1.263, 10.043, 23.296], [0.116, 4.795, 23.718], [2.517, 6.547, 21.715], [8.263, 3.726, 15.412], [10.218, 4.872, 18.21], [6.639, 8.243, 18.904], [2.683, 1.351, 16.887], [10.293, 10.043, 21.905], [9.828, 10.334, 18.358], [6.182, 2.838, 18.374], [5.041, 10.044, 21.909], [6.517, 6.543, 23.29], [2.558, 1.297, 23.673], [5.37, 8.293, 23.721], [5.763, 9.127, 17.296], [9.18, 1.294, 22.189], [6.397, 5.039, 19.589], [2.515, 3.048, 21.713], [7.768, 6.548, 21.703], [7.689, 6.599, 19.514], [6.284, 1.764, 15.594], [2.558, 8.296, 23.67], [3.93, 8.293, 22.199], [8.964, 8.178, 20.081], [3.059, 6.956, 16.05], [5.37, 4.794, 23.721], [7.809, 8.295, 23.658], [1.267, 4.606, 19.544], [2.754, 9.905, 19.591], [0.445, 8.601, 17.656], [0.116, 8.292, 23.718], [5.041, 3.044, 21.909], [6.991, 0.213, 17.998], [6.517, 10.042, 23.291], [9.181, 8.294, 22.188], [0.029, 4.522, 16.328], [8.554, 1.344, 20.111], [6.857, 8.56, 15.799], [5.042, 6.543, 21.907], [3.928, 4.793, 22.2], [2.515, 10.05, 21.714], [3.758, 4.786, 20.066], [9.988, 2.947, 15.502], [9.196, 10.404, 13.679], [0.176, 5.679, 14.32], [2.9, 1.395, 15.021], [3.973, 7.021, 14.22], [0.313, 3.449, 13.989], [5.994, 1.501, 17.241], [1.251, 1.681, 19.115], [7.451, 2.36, 12.861], [9.29, 8.981, 14.654], [1.276, 7.746, 15.961], [7.55, 2.289, 14.585], [9.052, 8.218, 17.151], [2.43, 5.209, 14.918], [1.652, 1.9, 13.496], [8.348, 5.662, 17.796], [10.327, 1.499, 18.128], [0.577, 1.856, 16.538], [7.657, 5.237, 16.159], [5.953, 5.231, 16.632]]}, "structure_after_r2SCAN": {"cell_angstrom": [10.5, 10.5, 29.0], "elements": "O O O O O O Si O Si Si Si O O O O O Si Si Si O O O O O O Si Si Si O O O Si O O O O Si O O O O Si O O O O Si Si O O Si Si O O Si O O O O O Si Si Si Si O O O Si O O O Si O O Hf O O Hf O Hf O O O Hf O Hf O O O O Hf O Hf Hf Hf Hf O O O O O O Hf O O O Hf O Hf O O O O Hf O O Hf Hf O O O Hf O O Hf O Hf O O O Hf Hf O O O Hf Hf O O O O Hf O O Al Al Y O O O Al O O O O Al O O Y O Al O Al O", "tags": "10111001101101000101001001100010000101111001000010001111001111100101010121112212222122111221211121121122211112112222121221122112211122122111222111111111111111111111", "positions_angstrom": [[8.145, 2.527, 10.11], [5.072, 6.774, 6.576], [5.775, 5.98, 10.005], [7.873, 4.594, 11.699], [1.504, 8.202, 11.934], [7.881, 7.636, 6.239], [1.552, 8.604, 6.581], [6.263, 8.504, 10.912], [4.202, 5.675, 9.836], [4.148, 9.952, 6.414], [8.637, 7.828, 15.571], [3.507, 6.95, 10.576], [2.979, 3.093, 6.483], [3.697, 2.188, 12.272], [3.766, 5.393, 8.306], [9.77, 1.144, 8.671], [4.413, 2.364, 6.715], [6.882, 9.944, 11.345], [8.202, 1.289, 9.074], [3.648, 4.323, 10.566], [1.189, 4.68, 8.065], [5.832, 3.13, 6.407], [2.703, 10.412, 12.313], [2.469, 7.542, 7.446], [9.342, 5.638, 5.518], [2.02, 6.859, 11.231], [4.102, 0.634, 11.84], [9.357, 4.074, 5.964], [6.7, 7.83, 8.43], [0.802, 9.751, 7.445], [1.125, 6.581, 9.942], [0.252, 5.694, 8.926], [4.373, 0.968, 5.866], [9.897, 6.681, 7.926], [2.63, 5.498, 5.983], [8.217, 6.875, 10.464], [3.447, 0.871, 8.868], [0.306, -0.022, 12.763], [0.832, 10.023, 10.161], [5.811, 3.088, 11.013], [10.002, 6.016, 12.323], [7.42, 2.819, 6.687], [1.883, 1.278, 8.685], [4.578, 4.547, 12.971], [0.444, 3.66, 5.876], [4.423, 2.023, 8.303], [1.805, 4.212, 6.608], [0.62, 0.262, 8.684], [8.058, 9.903, 12.398], [3.784, 10.035, 8.006], [9.432, 7.019, 6.385], [6.34, 7.835, 6.853], [5.584, 0.153, 12.145], [9.772, 4.88, 9.904], [6.751, 7.294, 9.96], [2.23, 5.833, 12.512], [8.34, 2.939, 5.278], [7.462, 1.465, 7.62], [4.225, 8.023, 17.168], [3.951, 0.49, 10.286], [4.466, 3.542, 11.713], [9.003, 5.614, 11.156], [3.493, 5.582, 13.573], [3.541, 6.37, 7.031], [8.438, 3.956, 7.362], [7.433, 0.106, 9.919], [2.795, 9.296, 5.709], [7.387, 3.092, 11.43], [5.598, 9.187, 6.289], [8.797, 6.25, 15.131], [0.24, 7.899, 5.842], [1.282, 9.757, 11.693], [8.11, 2.566, 21.532], [3.641, 5.537, 17.723], [2.613, 6.075, 19.413], [9.097, 1.17, 14.599], [8.109, 9.567, 21.533], [4.271, 0.812, 22.029], [9.333, 4.352, 19.899], [1.606, 6.061, 23.124], [8.153, 0.814, 23.489], [10.638, 6.063, 21.73], [10.637, 2.563, 21.732], [8.109, 2.732, 19.426], [2.9, 4.312, 23.5], [1.606, 2.561, 23.125], [4.818, 0.013, 17.398], [2.224, 9.759, 17.534], [3.833, 0.779, 19.912], [8.153, 4.314, 23.487], [6.86, 2.561, 23.119], [4.18, 7.708, 19.904], [9.523, 4.312, 22.017], [2.907, 2.638, 19.493], [5.296, 4.218, 18.073], [8.533, 9.507, 19.218], [0.46, 0.812, 23.545], [0.922, 6.228, 18.146], [1.755, 8.065, 19.39], [5.714, 0.811, 23.55], [3.92, 2.676, 17.673], [9.496, 2.474, 17.94], [1.606, 9.561, 23.125], [0.459, 4.313, 23.546], [2.86, 6.065, 21.543], [8.371, 3.498, 15.273], [10.555, 4.428, 18.082], [6.967, 7.821, 18.807], [3.042, 0.984, 16.801], [10.636, 9.561, 21.734], [10.19, 10.032, 18.188], [6.492, 2.419, 18.278], [5.384, 9.562, 21.737], [6.86, 6.061, 23.118], [2.901, 0.815, 23.502], [5.713, 7.811, 23.55], [6.048, 8.69, 17.248], [9.523, 0.812, 22.017], [6.751, 4.615, 19.456], [2.858, 2.566, 21.542], [8.111, 6.066, 21.532], [8.02, 6.17, 19.383], [6.378, 1.49, 15.542], [2.901, 7.814, 23.499], [4.272, 7.811, 22.028], [9.355, 7.747, 19.884], [3.297, 6.685, 16.038], [5.713, 4.312, 23.55], [8.152, 7.813, 23.487], [1.597, 4.222, 19.455], [3.276, 9.363, 19.299], [0.709, 8.234, 17.589], [0.459, 7.81, 23.547], [5.384, 2.562, 21.737], [7.286, -0.218, 17.825], [6.86, 9.56, 23.119], [9.524, 7.812, 22.017], [0.249, 4.144, 16.173], [8.848, 0.879, 19.946], [7.034, 8.145, 15.682], [5.385, 6.061, 21.736], [4.271, 4.311, 22.029], [2.858, 9.568, 21.543], [4.112, 4.322, 19.898], [10.042, 2.699, 15.279], [9.239, 10.201, 13.607], [0.38, 5.402, 14.183], [3.325, 1.055, 14.952], [4.151, 6.898, 14.217], [0.4, 3.229, 13.788], [6.238, 1.088, 17.172], [1.582, 1.653, 18.444], [7.44, 2.271, 12.782], [9.432, 8.792, 14.587], [1.525, 7.484, 15.9], [7.566, 2.092, 14.488], [9.25, 7.976, 17.086], [2.65, 5.005, 14.842], [1.709, 1.552, 13.748], [8.716, 5.308, 17.676], [10.632, 1.132, 17.644], [0.784, 1.431, 15.988], [7.933, 5.005, 16.074], [6.25, 5.047, 16.575]]}, "run_times": ["melt and quench of 2 cells with the learned potential PET-MAD, 64 runs (164 atoms): 2,008 to 5,995 s each on 4 vCPUs (AMD EPYC, Intel Xeon).", "r²SCAN relaxation, 128 runs (164 atoms): 88 to 833 s each on 16 vCPUs (AMD EPYC, Intel Xeon).", "HSE06 single point, 4 runs (164 atoms): 411 to 614 s each on 16 vCPUs (AMD EPYC)."]}